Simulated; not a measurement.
{"formula": "CsTlCoCl4", "space_group": "P2_1/m", "property": "effective masses", "method": {"name": "r²SCAN+U+rVV10 without spin–orbit coupling or phonons, as the bare bands' conductivity masses, averaged over each edge's carriers at 300 K", "program": "The DFT code and BoltzTraP2 26.3.1"}, "notes": ["A carrier's mass is the harmonic mean over directions.", "The distance to the next band is the least at one k-point, among the states within 0.1 eV of the edge.", "The masses are averaged over magnetic domains.", "Spin–orbit coupling on its heavy atoms can change the masses markedly.", "The moments are held in their order, which a real crystal may have lost at 300 K. Another order, even of nearly the same energy, can halve or double a heavy mass.", "Values are capped at 50 mₑ. A heavier mass is only rough, and the interpolation's noise can make it far too light.", "These masses can depend strongly on the U, and with the same U two codes differed by a quarter in one of our tests. Real carriers in such a crystal may hop as small polarons, which are left out.", "The remaining notes are on the crystal's structure and ground state.", "In our tests on five chlorides and bromides, the gap in r²SCAN with a U was up to 1.5 eV too narrow.", "r²SCAN+U+rVV10 can choose the wrong magnetic order, or give one to a crystal that really has none."], "caution": "Some of these results are doubtful; see the notes after them.", "values": {"electron_mass_mₑ": 49, "electron_masses_by_direction_mₑ": {"at 11° from the normal to the ab plane": 37, "along b": "over 50", "at 11° from a": "over 50"}, "electron_density_of_states_mass_mₑ": 13, "effective_density_of_conduction_states_at_300_K_per_cm3": 1.2e+21, "distance_to_the_next_conduction_band_of_its_spin_eV": 0.0, "hole_mass_mₑ": 1.9, "hole_masses_by_direction_mₑ": {"at 8° from a": 1.0, "at 8° from the normal to the ab plane": 2.1, "along b": 5.6}, "hole_density_of_states_mass_mₑ": 2.1, "effective_density_of_valence_states_at_300_K_per_cm3": 7.5e+19, "distance_to_the_next_valence_band_of_its_spin_eV": 0.11}, "structure": {"cell": {"a": 6.4, "b": 7.083, "c": 9.514, "beta": 105.34}, "sites": [["Cs", "2e", 0.256, 0.25, 0.4001], ["Tl", "2e", 0.6645, 0.25, 0.9799], ["Co", "2e", 0.1138, 0.25, 0.7843], ["Cl", "2e", 0.1694, 0.25, 0.0323], ["Cl", "2e", 0.7595, 0.25, 0.6633], ["Cl", "4f", 0.2765, -0.0103, 0.7253]], "relaxed_in": "r²SCAN+U+rVV10 (U = 2.3 eV on Co)", "starting_structure": "a calculated one from the Alexandria database"}, "ground_state": {"method": "r²SCAN+U+rVV10", "program": "dft", "energy_above_hull_meV_per_atom": 13, "magnetic_order": "antiferromagnetic"}, "notes_on_the_results": {"notes": ["Electrons: 37.3 mₑ at 11° from the normal to the ab plane, 58 along b and 60 at 11° from a, with a harmonic mean of 49.3. Their density-of-states mass, with all bands and valleys, is 12.9 mₑ. At the edge's own wavevector, the next band of its spin lies 0.08 eV higher. Among the states within 0.1 eV of the edge, that vertical distance falls to zero.", "The magnetic cell is twice as large as the crystal's primitive cell. That folds the bands, so the next band can be the same one, brought from another wavevector."], "on_the_method": {"known_error": "We have no test on magnets or on bands as narrow as its electrons', whose masses depend strongly on the functional and the U, and whose real carriers often hop as small polarons."}}, "run_times": {"this_property": ["r²SCAN+U+rVV10 single point with band energies, 6 runs (28 atoms, 48 k-points, spin-polarised): from 39 s (bands at 1 k-point) to 7.0 min (bands at 290 k-points) on 16 vCPUs (Intel Xeon), summing to 25 min.", "BoltzTraP2, band interpolation and Boltzmann transport (28 atoms, 20 bands, 552 irreducible k-points): 7 s on 4 vCPUs (AMD EPYC).", "Together these used 6.6 vCPU-hours."]}}